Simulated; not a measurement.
{"material": "amorphous SiO₂/largely crystalline HfO₂ with an oxide layer of 50% B and 50% Ba, at 10.9×10¹⁴ cations/cm²", "family": "thinner and thicker dipole layers between amorphous silica and largely crystalline hafnia", "design": {"dopant": "B", "codopant": "Ba", "share": 50, "cations": 12}, "added_cations_1e14_per_cm2": {"B": 5.44, "Ba": 5.44}, "method": "Learned potentials made this structure. NEP89 quenched the two films, and PET-MAD relaxed them, and then, with every mass set to 25 u, melted the middle of the stack at 5000 K, held it at 3200 K for 4.5 ps, cooled it to 1400 K in 9 ps and then to 100 K, and relaxed it. r²SCAN at 500 eV (PAW, Γ point, dipole correction) then relaxed it for up to 12 steps, towards 0.12 eV/Å. Atoms tagged 0 stayed where the potentials put them, and those tagged 2 moved as one body. The undoped stacks' and crystalline oxides' values were calculated beforehand in the DFT code, with the same PAW files. A threshold shift is the vacuum step of a blank, which is the same stack with a layer of HfO₂, less this stack's. The blank's layer has as many cations as this one. What HSE06 adds to the blank is taken from a blank with eight. No cell was tested for whether bonds still join the silica to the hafnia.", "check_against_measurements": "At this dose the method failed its check. With La, Al and Y, mean shifts from the blank were 0.37 V off, where predicting no shift gives 0.29, though the three came out in the measured order. From the stack with no layer, which wasn't the check's zero, they were 0.20 V off. The measured values were interpolated or scaled from other doses, and the other elements and quantities are unchecked at this one. No measured shift was compared for B. No measured shift was compared for Ba.", "limits": "There is no silicon channel, gate metal or fixed charge, and the layer was put at the interface by hand. The potentials have no explicit long-range electrostatics. PET-MAD's energies favour large dipoles more than r²SCAN's do, so it probably exaggerates differences between layers. The slab's free faces can set its gap. The melt's height is fixed by an assumed volume for each oxide, which the added thickness mostly repeats.", "note": "This is one small glass. Its step scatters from glass to glass by 0.6 to 1.2 V, depending on the layer, so only the mean of many is a prediction. A state's shares are as the DFT code divides it among the atoms, and another division would give other shares.", "zero_of_the_shifts": "The blank only adds HfO₂ to HfO₂, which should shift nothing, yet its vacuum step lies 0.41 ± 0.05 V from that of the stack with no layer, for an unknown cause. So the zero of these shifts is unsure by about that much, and those from the blank were mostly more negative than the measured ones.", "threshold_shift_of_all_cells_V": {"mean": -1.171, "standard_error": 0.091, "cells": 126, "mean_from_the_stack_with_no_layer": -0.758}, "r2SCAN": {"vacuum_step_hafnia_less_silica_eV": 0.796, "slab_gap_eV": 3.53, "highest_filled_state_shares": {"O": 0.96, "Si": 0.0, "Hf": 0.04, "Ba": 0.0, "B": 0.0}, "lowest_empty_state_shares": {"O": 0.74, "Si": 0.22, "Hf": 0.0, "Ba": 0.03, "B": 0.01}, "threshold_shift_V": -2.482, "largest_force_left_eV_per_angstrom": 0.367, "dopants": {"B": {"effective_coordination_number": 2.94, "oxygen_bond_angstrom": 1.371, "share_of_its_oxygens_on_Si": 0.29, "share_of_its_oxygens_on_Hf": 0.53}, "Ba": {"effective_coordination_number": 5.22, "oxygen_bond_angstrom": 2.683, "share_of_its_oxygens_on_Si": 0.17, "share_of_its_oxygens_on_Hf": 0.83}}, "Si_O_Si_bridges": 44, "oxygens_on_one_Si": 8, "O_O_bonds": 0}, "structure_from_the_learned_potentials": {"cell_angstrom": [10.5, 10.5, 31.0], "elements": "O O O O O Si O Si O O O O Si O Si O Si O Si O O O O Si O Si Si Si O Si O O O Si O Si Si O Si Si O O Si O O Si O Si O O O O O O O Si Si O O O O Si O O O O O O Si O O Si O Hf O O O O Hf Hf O O Hf O O Hf O O Hf O Hf O O O O O Hf O Hf O O O O O O O Hf O O O Hf Hf Hf O O Hf O Hf Hf O O O Hf Hf Hf O O O O O O Hf Hf Hf O O Hf O O O O O O Hf O O O O O Ba Ba B O O B Ba B B Ba O O O O Ba Ba B O B O O O", "tags": "000101110101011001100000000101101110000000101101110011000101111110111101122221211211221121212222121122221221211221121212221111222112111211111212111111111111111111111111111", "positions_angstrom": [[1.98, 3.914, 8.134], [7.871, 2.614, 8.252], [5.545, 5.747, 6.756], [5.217, 8.093, 10.596], [4.013, 0.08, 6.176], [1.146, 1.188, 12.372], [5.712, 4.452, 10.909], [0.688, 4.021, 13.237], [9.98, 6.447, 5.375], [4.715, 0.117, 12.356], [4.756, 4.007, 8.524], [7.118, 9.707, 9.917], [0.583, 4.335, 8.864], [7.2, 6.121, 19.222], [4.372, 7.31, 11.697], [0.914, 9.46, 9.114], [7.845, 2.907, 6.637], [1.519, 2.665, 12.916], [1.999, 0.031, 9.698], [8.814, 4.104, 6.116], [8.344, 1.584, 5.802], [6.611, 7.559, 8.434], [1.002, 4.284, 5.721], [5.262, 9.753, 6.792], [1.362, 9.98, 6.6], [8.335, 0.04, 6.324], [10.143, 5.045, 6.215], [8.933, 0.087, 13.577], [5.351, 8.254, 6.169], [6.377, 5.171, 12.185], [10.192, 0.889, 12.918], [2.798, 0.661, 8.428], [7.959, 1.087, 14.368], [7.813, 0.18, 10.978], [2.161, 0.052, 13.006], [9.176, 7.733, 6.013], [5.084, 4.227, 6.954], [10.095, 8.07, 7.31], [2.203, 3.553, 6.546], [0.196, 9.522, 7.665], [6.27, 3.27, 6.386], [4.989, 9.603, 8.379], [3.346, 9.799, 12.196], [9.394, 0.018, 7.579], [8.922, 1.06, 10.198], [4.578, 3.64, 10.075], [2.123, 1.965, 6.241], [2.225, 5.245, 11.114], [8.356, 9.823, 12.226], [4.704, 2.064, 10.468], [6.756, 10.362, 6.664], [8.835, 9.25, 5.395], [3.166, 6.535, 10.955], [2.166, 6.309, 15.69], [10.26, 2.956, 9.037], [2.582, 0.539, 6.829], [6.294, 7.138, 6.886], [2.984, 9.662, 10.634], [7.734, 7.048, 6.205], [7.96, 5.506, 11.962], [6.865, 1.336, 11.613], [5.308, 1.538, 11.878], [4.933, 2.491, 13.131], [1.651, 5.228, 12.641], [1.341, 1.105, 10.748], [10.331, 5.324, 7.817], [3.626, 8.309, 12.752], [0.897, 5.2, 10.189], [8.814, 2.522, 9.54], [3.132, 3.993, 10.703], [3.7, 4.014, 6.138], [5.972, 8.741, 9.343], [7.482, 3.697, 19.116], [1.825, 7.306, 24.098], [5.323, 0.623, 25.625], [0.075, 0.936, 23.799], [5.322, 3.43, 25.563], [6.314, 8.551, 20.425], [8.826, 2.056, 24.093], [0.901, 1.725, 17.506], [4.573, 2.941, 18.848], [1.823, 0.623, 25.62], [4.649, 4.702, 22.035], [6.397, 4.831, 20.942], [5.326, 8.683, 25.572], [5.326, 7.307, 24.102], [2.148, 1.273, 19.322], [7.333, 0.934, 20.484], [3.576, 9.971, 25.197], [1.501, 7.067, 21.864], [0.076, 9.973, 25.195], [1.444, 5.923, 18.373], [3.574, 0.937, 23.805], [8.825, 5.87, 25.623], [5.32, 5.869, 25.625], [7.079, 8.715, 23.62], [8.225, 10.458, 16.291], [0.074, 6.189, 23.803], [0.699, 1.016, 20.822], [5.047, 0.146, 18.736], [1.823, 5.869, 25.618], [3.574, 6.19, 23.803], [1.821, 3.43, 25.558], [7.074, 6.191, 23.81], [6.504, 9.667, 15.889], [3.568, 3.459, 23.608], [0.072, 4.719, 25.188], [7.175, 1.472, 17.299], [0.074, 8.71, 23.617], [2.091, 0.277, 16.567], [1.1, 5.685, 20.348], [3.571, 4.72, 25.189], [5.323, 2.055, 24.096], [1.508, 9.767, 21.13], [8.579, 8.982, 17.658], [7.076, 9.973, 25.201], [9.694, 5.143, 20.488], [1.823, 2.055, 24.089], [6.172, 1.661, 19.001], [1.828, 8.681, 25.567], [8.823, 3.431, 25.562], [0.07, 3.461, 23.604], [0.866, 4.934, 16.727], [7.022, 6.999, 21.175], [0.02, 8.49, 21.515], [4.741, 2.678, 21.539], [7.073, 3.464, 23.61], [7.075, 0.94, 23.812], [8.826, 8.682, 25.575], [10.063, 3.695, 17.7], [0.825, 8.813, 16.983], [7.073, 4.72, 25.194], [9.513, 3.39, 19.649], [3.088, 2.805, 20.259], [9.222, 2.069, 21.438], [8.829, 0.624, 25.622], [10.017, 7.703, 17.86], [3.195, 4.88, 20.779], [5.216, 6.748, 22.08], [8.797, 7.442, 22.004], [2.05, 3.279, 16.85], [3.583, 8.713, 23.615], [1.115, 3.599, 20.03], [8.826, 7.309, 24.103], [4.196, 7.148, 16.597], [0.286, 4.364, 14.729], [5.415, 6.416, 12.548], [9.794, 6.298, 16.478], [9.824, 4.043, 12.348], [4.258, 4.658, 17.061], [8.302, 3.338, 15.748], [8.553, 0.876, 21.018], [6.464, 4.257, 13.527], [2.025, 1.989, 21.933], [7.02, 4.852, 19.707], [6.02, 8.308, 17.941], [8.745, 4.409, 11.618], [1.862, 9.468, 16.402], [4.212, 9.774, 21.221], [9.381, 10.268, 21.164], [5.457, 3.187, 15.347], [9.345, 9.46, 14.654], [9.909, 1.268, 16.337], [0.299, 7.443, 14.24], [4.617, 0.665, 15.812], [5.588, 3.307, 14.04], [2.687, 8.683, 15.582], [3.043, 7.341, 15.985], [8.317, 3.665, 10.574], [10.484, 7.549, 19.76], [10.126, 1.461, 19.105]]}, "structure_after_r2SCAN": {"cell_angstrom": [10.5, 10.5, 31.0], "elements": "O O O O O Si O Si O O O O Si O Si O Si O Si O O O O Si O Si Si Si O Si O O O Si O Si Si O Si Si O O Si O O Si O Si O O O O O O O Si Si O O O O Si O O O O O O Si O O Si O Hf O O O O Hf Hf O O Hf O O Hf O O Hf O Hf O O O O O Hf O Hf O O O O O O O Hf O O O Hf Hf Hf O O Hf O Hf Hf O O O Hf Hf Hf O O O O O O Hf Hf Hf O O Hf O O O O O O Hf O O O O O Ba Ba B O O B Ba B B Ba O O O O Ba Ba B O B O O O", "tags": "000101110101011001100000000101101110000000101101110011000101111110111101122221211211221121212222121122221221211221121212221111222112111211111212111111111111111111111111111", "positions_angstrom": [[1.98, 3.914, 8.134], [7.871, 2.614, 8.252], [5.545, 5.747, 6.756], [5.207, 8.061, 10.587], [4.013, 0.08, 6.176], [1.155, 1.173, 12.351], [5.722, 4.444, 10.93], [0.735, 3.99, 13.278], [9.98, 6.447, 5.375], [4.743, 0.08, 12.318], [4.756, 4.007, 8.524], [7.106, 9.698, 9.941], [0.583, 4.335, 8.864], [7.406, 5.547, 19.397], [4.372, 7.28, 11.698], [0.914, 9.46, 9.114], [7.845, 2.907, 6.637], [1.546, 2.65, 12.855], [2.006, 0.024, 9.698], [8.814, 4.104, 6.116], [8.344, 1.584, 5.802], [6.611, 7.559, 8.434], [1.002, 4.284, 5.721], [5.262, 9.753, 6.792], [1.362, 9.98, 6.6], [8.335, 0.04, 6.324], [10.143, 5.045, 6.215], [9.084, -0.078, 13.58], [5.351, 8.254, 6.169], [6.371, 5.141, 12.241], [10.185, 0.904, 12.858], [2.798, 0.661, 8.428], [8.103, 0.815, 14.471], [7.854, 0.138, 11.01], [2.16, 0.024, 12.966], [9.176, 7.733, 6.013], [5.084, 4.227, 6.954], [10.095, 8.07, 7.31], [2.203, 3.553, 6.546], [0.196, 9.522, 7.665], [6.27, 3.27, 6.386], [4.989, 9.603, 8.379], [3.36, 9.792, 12.176], [9.394, 0.018, 7.579], [8.916, 1.024, 10.164], [4.609, 3.624, 10.089], [2.123, 1.965, 6.241], [2.24, 5.206, 11.12], [8.434, 9.743, 12.208], [4.771, 2.048, 10.466], [6.756, 10.362, 6.664], [8.835, 9.25, 5.395], [3.166, 6.508, 10.946], [2.636, 5.99, 15.869], [10.26, 2.956, 9.037], [2.582, 0.539, 6.829], [6.294, 7.138, 6.886], [2.997, 9.647, 10.611], [7.734, 7.048, 6.205], [7.942, 5.475, 11.973], [6.917, 1.284, 11.674], [5.355, 1.514, 11.891], [5.004, 2.461, 13.137], [1.686, 5.197, 12.65], [1.352, 1.104, 10.722], [10.331, 5.324, 7.817], [3.612, 8.294, 12.734], [0.908, 5.183, 10.194], [8.819, 2.506, 9.555], [3.145, 3.959, 10.688], [3.7, 4.014, 6.138], [5.97, 8.737, 9.356], [7.741, 3.156, 19.303], [2.007, 6.772, 24.261], [5.504, 0.088, 25.789], [0.256, 0.402, 23.963], [5.503, 2.896, 25.727], [6.56, 7.986, 20.556], [9.008, 1.521, 24.256], [1.332, 1.39, 17.538], [4.859, 2.408, 18.979], [2.004, 0.089, 25.784], [4.845, 4.174, 22.232], [6.592, 4.271, 21.123], [5.508, 8.149, 25.735], [5.508, 6.773, 24.266], [2.462, 0.772, 19.373], [7.574, 0.405, 20.569], [3.758, 9.437, 25.36], [1.701, 6.55, 22.022], [0.258, 9.439, 25.359], [1.706, 5.658, 18.506], [3.756, 0.403, 23.969], [9.007, 5.336, 25.786], [5.502, 5.335, 25.789], [7.261, 8.181, 23.784], [8.716, 10.124, 16.39], [0.256, 5.655, 23.967], [0.955, 0.464, 20.8], [5.444, -0.399, 18.677], [2.005, 5.335, 25.782], [3.756, 5.656, 23.966], [2.003, 2.896, 25.722], [7.256, 5.656, 23.974], [7.102, 9.155, 15.946], [3.75, 2.925, 23.772], [0.254, 4.185, 25.351], [7.533, 1.063, 17.352], [0.256, 8.176, 23.781], [2.632, 0.08, 16.534], [1.352, 5.213, 20.481], [3.752, 4.186, 25.353], [5.505, 1.521, 24.26], [1.706, 9.194, 21.134], [9.261, 8.759, 17.752], [7.258, 9.439, 25.365], [10.021, 4.544, 20.755], [2.005, 1.52, 24.253], [6.475, 1.149, 19.067], [2.01, 8.147, 25.73], [9.005, 2.897, 25.725], [0.251, 2.927, 23.768], [1.139, 4.676, 16.836], [7.219, 6.437, 21.353], [0.198, 7.977, 21.697], [4.929, 2.179, 21.707], [7.254, 2.93, 23.774], [7.257, 0.406, 23.975], [9.008, 8.148, 25.738], [10.261, 3.497, 17.731], [1.67, 8.696, 17.624], [7.255, 4.186, 25.358], [9.809, 2.936, 19.68], [3.338, 2.299, 20.391], [9.527, 1.55, 21.383], [9.011, 0.09, 25.786], [10.709, 7.487, 18.082], [3.42, 4.375, 20.945], [5.405, 6.228, 22.233], [8.985, 6.926, 22.169], [2.334, 3.037, 16.912], [3.765, 8.179, 23.779], [1.459, 3.16, 19.886], [9.008, 6.775, 24.266], [4.569, 6.81, 17.005], [0.474, 4.234, 14.812], [5.401, 6.396, 12.562], [10.364, 6.314, 16.536], [9.82, 4.08, 12.471], [4.576, 4.267, 17.301], [8.555, 3.005, 15.82], [8.819, 0.369, 21.053], [6.458, 4.25, 13.589], [2.184, 1.46, 21.989], [7.229, 4.287, 19.9], [6.676, 7.822, 18.06], [8.754, 4.388, 11.693], [2.502, 9.246, 16.69], [4.389, 9.107, 21.272], [9.626, 9.745, 21.206], [5.731, 2.906, 15.377], [9.728, 9.314, 14.546], [10.348, 1.004, 16.305], [0.906, 7.397, 14.399], [5.248, 0.205, 15.827], [5.716, 3.186, 14.094], [3.16, 8.355, 15.817], [3.484, 7.002, 16.279], [8.374, 3.607, 10.646], [10.592, 6.98, 19.967], [10.455, 1.056, 19.047]]}, "run_times": ["melt and quench of 2 cells with the learned potential PET-MAD, 64 runs (171 atoms): 2,115 to 7,243 s each on 4 vCPUs (AMD EPYC, Intel Xeon).", "r²SCAN relaxation, 126 runs (171 atoms): 145 to 894 s each on 16 vCPUs (AMD EPYC, Intel Xeon).", "HSE06 single point, 4 runs (171 atoms): 556 to 896 s each on 16 vCPUs (AMD EPYC, Intel Xeon)."]}